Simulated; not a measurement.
{"film": "Mo", "face": "Mo(111)", "precursor": "Mo((CH3)3CN)2(N(CH3)2)2", "co_reactants": ["O3"], "about": "A calculated cycle of thermal atomic layer deposition (ALD), in growth on one face of the film itself, so it says nothing of nucleation on another material. Its values are calculated, and use a measurement only where they say so. The precursor and the process may never have been tried, and volatility wasn't calculated. * marks an adsorbed species, (g) a gas and (s) a solid. Formulas show which atoms are joined, and no multiple bonds.", "caveat": "In rev-vdW-DF2's tests of this slab with Cl, CO and an adatom, a finer k-mesh than the energies' moved an energy of adsorption by up to 0.03 eV (1.5%), a wider cell (where the site was the same) by 0.010 eV (0.6%), and more held layers by 0.06 eV (3.7%), where the percentages are of those energies' mean size.", "series": ["Thermal ALD on Mo(111) with O3, in which the metal's precursor changes", "Thermal ALD on Mo(111) from Mo((CH3)3CN)2(N(CH3)2)2, in which the co-reactant changes", "Thermal ALD from Mo((CH3)3CN)2(N(CH3)2)2 and O3, in which the film or its face changes"], "conditions": "Mo((CH3)3CN)2(N(CH3)2)2 at 10 Pa for 2 s, then O3 at 100 Pa for 10 s, each followed by 5 s in vacuum.", "method": {"slab": "The slab was cut from the crystal at rev-vdW-DF2's lattice (a = 3.149 Å), and is 9.7 Å thick, with its lowest 50% of atoms held. In rev-vdW-DF2 its surface energy is 8% above that of the lowest face that was tried, (110).", "dft": "Plane-wave PAW DFT in our DFT code. Each adsorbed fragment and each step was calculated alone on a slab about 11 to 14 Å wide. Learned potentials proposed poses and paths, and rev-vdW-DF2 gave the structures and the adsorbates' harmonic vibrations. r²SCAN+rVV10, optB88-vdW and RPBE are single points on those. optB88-vdW is close kin to rev-vdW-DF2, so their agreement shows little. RPBE has no dispersion, and can leave a molecule unbound on those structures, which acts as a false barrier to its landing, so its kinetics means little for bulky precursors.", "network": "The steps were listed by rule: the loss of each ligand, the scissions of small fragments, chosen transfers of H and of ligands, and the ways to volatile products. A step outside that list may be faster. A metal complex or silane that any of our cycles doses is taken only in the pose in which it lands, even where a step makes it on the face. Some have a form that is lower by 0.2 to about 2 eV, so such a step can be far too slow. A larger ligand breaks down only by the one or two routes that a rough search with the learned potential PET-MAD found easiest, and takes H in one order. That choice matters: for one Ru precursor, adding other cycles' carbon fragments cut the growth 7 to 600 times, and the precursor's own deposition thousands of times.", "rates": "Harmonic transition-state theory, on the adsorbates' own modes less a saddle's lowest, with those under 50 cm⁻¹ raised to that, and ideal gases with their full entropy. There's no tunnelling, and equivalent paths count once. Diffusion and a molecule's landing in its adsorbed state are assumed to have no barrier. An atom joins or leaves a solid, with no barrier, as a bare adatom. On a flat face a lone one usually lies well above the solid, so the last ligand may leave more easily at a real step or island. A metal atom can also do so with one of the face's O, as at a kink, and in a further run with one halogen. Either can give etching, which may or may not be real. Where DFT's layers of a compound film's own elements, or of Al or Zn, gather into islands, atoms also pass straight between those and the solids, which can speed etching as well as growth, though a step's values are a lone adatom's. Other atoms first have to leave theirs.", "simulation": "Our own mean-field rate equations, with 15 sites a nm² and nothing fitted to measurements, ran from the clean face for up to 100 cycles. Residues can go on building up for thousands, so even a growth that isn't marked as still changing may later fall, or stop. By-products never return, one with a metal, Si or B but no C or H leaves no faster than its vapour pressure in that functional allows (where it isn't also a reactant, and the calculated solids and 100 Pa of O2 can make it up; RPBE's is often many powers of ten above the others', and can give false etching), and the face keeps its structure. In a cycle, residues stay on top and block the face, and a solid that their chemical potentials favour is only noted. The precursor was also run by itself, on the steps that all its cycles on this face share, and once more with its metal's carbides, nitrides, oxides and phosphides free to grow and one atomic layer of the film within reach. Any carbon of its own can also become graphite, with no barrier, in a third such run, and in no other. In those three its own O, and its N except on a nitride, are crowded as its other fragments are. No other solid has a surface of its own, so the model can miss the growth of an oxide that ends a real window. The cycles ended sooner only where they repeated exactly, or were very slow to integrate. Any others are marked as still changing if their deposit varied by over 5% plus 0.005 atoms a nm² in the last 30, unless they swing. A swing's mean can depend on the time steps. Bare foreign adatoms that are under 1e-20 a site name no solid, unless the face also holds islands of them, or bare carbon chains.", "crowding": "A fragment's binding weakens as in DFT's layers of it, or of one with the same two or more atoms other than H, and steeply beyond the densest, which a small cell can make too sharp for a large ligand. Any other, and NH3, is raised by the layer's spreading pressure times its van der Waals footprint, and if it's volatile by at most its binding. Any attraction in DFT's layers is left out, unless single atoms gather into islands. A gas with a calculated vapour pressure counts as volatile above 1e-4 Pa, a sharp switch that can itself start or stop the growth. Only this cycle's own layers lend their curves, so another cycle on this face may crowd the same fragment differently. A molecule that may lie on top of the layer takes almost no room, so one that evaporates slowly can pile up past a layer. A metal complex's saddle is raised as its reactants are, and any other by the mean of its two sides. There are no hydrogen bonds between unlike species, so NH3 and H2O are hindered too much. In 5678 of our rev-vdW-DF2 calculations of a fragment or a saddle in a layer of another, made after this rule was chosen, the mean rise was 0.52 eV, and 0.80 eV by this rule, whose mean error was 0.50 eV (77% of the rises' mean size). 40% of those layers were of O, CO, Cl or F, and 75% on pure metals. A full layer can jam, since a step's products need their whole size in it, which can give a false lack of growth. Growth can be very sensitive to those sizes: making one residue 7% smaller cut one cycle's a hundredfold, and giving fragments that differ only in H their own sizes, in place of one, moved some onsets by over 200 K, in several functionals alike. The model also assumes that H crowds only H, that bare metal atoms crowd only each other, that a co-reactant's own O, N, halogen, Si, B, Al or Zn species crowd only each other (but for O beside a halide or oxide precursor), and that all the rest crowd each other. In DFT's layers those groups do crowd each other. The assumption stands in for a real layer's defects and for reactions on top of it, so the groups' amounts can add up to more than a real face holds. One further run has a single group. Where a layer was calculated in two cells, and its lone fragment binds more strongly in the wider one than in the narrower, that gain is left out, as is any smaller repulsion. Here an adsorbed metal atom with two or more O and nothing else is crowded as those O are, since by its footprint it would take the place of a layer of O. DFT's few cells of such oxides among O crowd them less than that, so their escape may be underestimated."}, "checks_against_measurements": ["This model missed our pass mark against published processes (70% of each outcome right, and temperatures within 50 K, better than guessing their median and 75% in order). So did an earlier version, whose cases guided its changes. It ran at its own doses, on flat faces, and is fitted to no case, but wasn't built blind to any. Growth counted, self-limited or not, at any temperature that the paper tried, unless one foreign solid stayed favoured. The figures are rev-vdW-DF2's. Its new cases are too few for a pass. Of 6 processes that grew the metal, it grew it in 3, but all of those are just old cases with one more dose. In 6 that grew an oxide or a nitride, it grew no metal, but nothing else either. For 7 precursors, its temperatures of decomposition were a mean 219 K from the published ones (42% of the absolute temperature; +162 K with its sign), or 120 K (23%; +40 K) if their carbon can become graphite, against 85 K for guessing their median. Many of the published ones are only upper bounds, and one is disputed. On the old cases, which are no test of the changes, it grew the metal in 19 of the 24 that did (RPBE in 4, and rev-vdW-DF2 in 2 if every adsorbate crowds every other), and wrongly in 3 of the 11 that didn't. It was off by 78 K (16%; +58 K) in 18 lowest reported temperatures of growth, against 47 K for guessing, and by 267 K (50%; +255 K) in 8 of decomposition, or 126 K (24%; +37 K) with graphite, against 86 K. Temperatures outside 50 to 650 °C count as those ends, and without graphite 9 of the 15 precursors didn't decompose below 650 °C. Most of the processes that grew the metal burn the ligands of Ru, Rh or Ir, and none confirms the model's growth from a chloride, or of a silicide or an aluminide.", "The model also missed our pass mark on published processes for Co, Cu, Ni, Pt, W and four nitrides, with no silicide or aluminide among them. They were listed beforehand, but the model was then changed after runs on closely related cycles, and a few weren't calculated. In rev-vdW-DF2 it grew the metal in 13 of 15 that did (7 if every adsorbate crowds every other, and 4 in RPBE), though two of those were only a Cu precursor's own decomposition. The count stayed at 13 until more of nitrogen's steps were added, which made it 14, but that came after these results had been seen, so the gain is no test. It grew the metal in just 2 of 12 more that had been set aside as poorer tests. It grew a conducting nitride in 2 of 10 that did, and only from 450 °C. Of 28 that gave an oxide, another nitride or nothing, it wrongly grew the conductor in 11 (4 with that crowding), and nothing in 14. With O₂ or O₃ as the only co-reactant, all 12 processes of Co, Cu, Ni and W really gave oxides, but it gave the metal in 7. It was off by a mean 122 K (23% of the absolute temperature; +89 K with its sign) in 11 lowest reported temperatures of growth, most of all on the nitrides, against 79 K for guessing their median. In 11 temperatures of decomposition, many only bounds and none on Cu or Ni, it was off by 264 K (51%; +264 K), or 135 K (26%; +84 K) with graphite, against 66 K. Those figures count as 650 °C the 2 that didn't grow below that, and the 7 that didn't decompose (1 with graphite).", "Against the tabulated enthalpies of 26 whole reactions of 12 precursors (halides, carbonyls and RuO₄), for each molecule of precursor, the mean absolute error was 1.57 eV (47% of the mean size) in rev-vdW-DF2, 1.59 (47%) in r²SCAN+rVV10, 1.94 (57%) in optB88-vdW and 1.76 (52%) in RPBE. Every one was too far uphill in every method, so the methods' spread doesn't show this error. VASP repeated three of them in all but RPBE, and was a further 0.05 to 0.36 eV uphill (2% to 13% of the error). In rev-vdW-DF2, 93 differences between them of over 0.3 eV (5.1 on average) were 15% off, and 95% had the right sign. So rev-vdW-DF2 missed our pass mark (0.5 eV and 15%). For 3 that burn two precursors' ligands, the mean absolute error was 5.53 eV (8.9% of the mean size) in rev-vdW-DF2, 4.46 (7.1%) in r²SCAN+rVV10, 5.67 (9.1%) in optB88-vdW and 4.88 (7.8%) in RPBE. So rev-vdW-DF2 missed our pass mark (the same).", "Against 15 barriers of small molecules on Ru, Rh, Ir and NiAl, derived from measurements (three are those of functionals that match molecular beams, one of them RPBE), the mean absolute error was 0.41 eV (46% of the mean size) in rev-vdW-DF2, 0.50 (55%) in r²SCAN+rVV10, 0.35 (39%) in optB88-vdW and 0.16 (18%) in RPBE. On average rev-vdW-DF2 put the 7 from the gas 0.56 eV (77%) too low, the 5 splittings on the surface 0.29 eV (31%) too low and the 3 recombinations 0.28 eV (22%) too high. In rev-vdW-DF2, 29 differences between them of over 0.2 eV (0.87 on average) were 58% off, and 86% had the right sign. So rev-vdW-DF2 missed our pass mark (0.2 eV and 25%, with differences under 50% off and 85% right in sign). RPBE met it. Trends between faces are barely tested. No measured case had a halogen, a precursor or a large ligand, or was on Mo or a silicide.", "Against 9 binding energies of H, O and small molecules on Ru, Rh and Ir, derived from measurements, the mean absolute error was 0.33 eV (29% of the mean size) in rev-vdW-DF2, 0.49 (43%) in r²SCAN+rVV10, 0.33 (29%) in optB88-vdW and 0.29 (25%) in RPBE. In rev-vdW-DF2, all of them were too strong. RPBE's error is mostly that of NH₃ and two alkanes, which it binds too weakly or not at all. In rev-vdW-DF2, 7 differences between them of over 0.2 eV (0.61 on average) were 25% off, and 100% had the right sign. So rev-vdW-DF2 missed our pass mark (0.2 eV and 25%, with differences under 50% off and 85% right in sign). Trends between faces are barely tested. No measured case had a halogen, a precursor or a large ligand, or was on Mo or a compound."], "this_network": {"fragments": 111, "steps": {"with a saddle": 208, "with an estimated top": 1, "dropped, since a fragment of theirs falls apart by itself": 2}, "layers": 18}, "how_steps_are_given": "Each functional's list is the reaction energy and the barrier (electronic, in eV), and log10 of the rate constant per second at 200, 300 and 400 °C. All are for the bare face, and count from reactants that lie apart, so crowding changes them. A rate is the constant times each reactant's coverage, and a landing's is for one site at its dose's pressure. The bonds and the prefactor are rev-vdW-DF2's, and the prefactor goes with the electronic barrier at 300 °C. The lists of fastest steps rank only scissions, chosen transfers and desorption, and not additions or most other reverse steps, which may be faster.", "cycle": {"simulation": "rev-vdW-DF2's at 425 °C", "outcome": "self-limited growth", "its last cycle's balance for each Mo atom, to two figures, without traces but with side reactions, which an endless supply of gas can make huge": "Mo((CH3)3CN)2(N(CH3)2)2(g) + 3.1e+06 O3(g) → Mo(s) + 1.9 CH3C(CH2)CH3(g) + 0.15 CH3NCH2(g) + 3.5 CO2(g) + 0.57 CO(g) + 6.9 H2(g) + 1.9 N2(g) + 4.7e+06 O2(g)", "doubt": "For its gases to leave at 425 °C, the model's crowding has to weaken their binding: O2's by at least 5.0 eV. On a real face they may stay, or react in another way.", "route": "One closed route along that cycle's net flows, for one unit of Mo. Others run beside it, so its net reaction needn't be the balance.", "net": {"reaction": "Mo((CH3)3CN)2(N(CH3)2)2(g) + 8/3 O3(g) → Mo(s) + 2 CH3C(CH2)CH3(g) + 4 CO2(g) + 7 H2(g) + 2 N2(g)", "electronic energy, and free energy at 200, 300 and 400 °C with each gas at 1 bar, in eV": {"rev-vdW-DF2": [-15.53, -24.21, -25.7, -27.2], "r²SCAN+rVV10": [-16.01, -24.68, -26.17, -27.68], "optB88-vdW": [-15.72, -24.4, -25.89, -27.4], "RPBE": [-17.17, -25.85, -27.34, -28.85]}, "agreement": "The functionals agree on the sign at 300 °C, where they differ by up to 1.64 eV, or 6% of its mean size.", "by_other_methods": {"about": "Enthalpy at 298 K, partly from measurement. The gases and the solid's free atoms are in each method, in Gaussians, with rev-vdW-DF2's vibrations. The atoms condense by their elements' measured enthalpies of sublimation (CRC Handbook, 2000), and a compound forms from its elements in rev-vdW-DF2. It has no spin–orbit coupling, whose lowering of a heavy atom would put deposition further downhill. No rate or simulation uses it. Against the tabulated enthalpies of 12 reductions of gaseous halides and oxides by H₂, the mean absolute error was 0.46 eV (20% of the mean size) in ωB97M-V, 0.55 (23%) in ωB97M(2) and 0.35 (15%) in CCSD(T). So ωB97M-V missed our pass mark (0.5 eV and 15%). On the 26 reactions by which the slabs' methods were checked, the mean absolute error was 0.72 eV (21% of the mean size) in ωB97M-V, 0.85 (25%) in ωB97M(2) and 0.32 (9.4%) in CCSD(T). On the 3 that burn ligands, the mean absolute error was 1.68 eV (2.7% of the mean size) in ωB97M-V, 1.68 (2.7%) in ωB97M(2) and 0.32 (2.1%) in CCSD(T) (on the 1 that gave a value). No scored case had Rh or Ir.", "enthalpy_at_25_°C_eV": {"ωB97M-V": -20.69, "ωB97M(2)": -19.97}}}, "doses": [{"dose": "Mo((CH3)3CN)2(N(CH3)2)2", "sum": "Mo((CH3)3CN)2(N(CH3)2)2(g) → Mo(s) + 2 CH3C(CH2)CH3(g) + 7 H2(g) + 2 N2(g) + 2 C2*", "steps": [{"step": "Mo((CH3)3CN)2(N(CH3)2)2(g) → Mo((CH3)3CN)2(N(CH3)2)2*", "rev-vdW-DF2": [-4.77, 0.0, 3.7, 3.6, 3.6], "r²SCAN+rVV10": [-5.59, 0.0, 3.7, 3.6, 3.6], "optB88-vdW": [-4.68, 0.0, 3.7, 3.6, 3.6], "RPBE": [-0.34, 0.0, -3.6, -4.3, -4.7]}, {"step": "Mo((CH3)3CN)2(N(CH3)2)2* → Mo((CH3)3CN)2(CH3NCH2)(N(CH3)2)* + H*", "rev-vdW-DF2": [-0.84, 0.12, 12.4, 12.5, 12.5], "r²SCAN+rVV10": [-0.9, 0.13, 12.3, 12.4, 12.5], "optB88-vdW": [-0.79, 0.18, 11.8, 12.0, 12.1], "RPBE": [-0.71, 0.14, 12.2, 12.3, 12.4], "bonds_at_the_saddle": "C–H 1.47 Å", "log10_prefactor": 13.5}, {"step": "Mo((CH3)3CN)2(CH3NCH2)(N(CH3)2)* → Mo((CH3)3CN)2(N(CH3)2)* + CH3NCH2*", "rev-vdW-DF2": [-1.24, 0.16, 10.7, 11.0, 11.2], "r²SCAN+rVV10": [-1.22, 0.13, 11.0, 11.2, 11.4], "optB88-vdW": [-1.33, 0.16, 10.7, 11.0, 11.2], "RPBE": [-2.09, 0.05, 11.9, 12.0, 12.1], "bonds_at_the_saddle": "Mo–N 2.81 Å", "log10_prefactor": 12.4}, {"step": "Mo((CH3)3CN)2(N(CH3)2)* → Mo((CH3)3CN)2* + N(CH3)2*", "rev-vdW-DF2": [-0.87, 0.11, 12.4, 12.6, 12.7], "r²SCAN+rVV10": [-1.09, 0.09, 12.6, 12.7, 12.8], "optB88-vdW": [-0.73, 0.13, 12.2, 12.4, 12.6], "RPBE": [-0.65, 0.05, 13.0, 13.1, 13.1], "bonds_at_the_saddle": "Mo–N 2.70 Å", "log10_prefactor": 13.5}, {"step": "Mo((CH3)3CN)2* → Mo(CH3C(CH2)(CH3)N)((CH3)3CN)* + H*", "rev-vdW-DF2": [-0.08, 0.75, 6.7, 7.8, 8.6], "r²SCAN+rVV10": [-0.1, 0.83, 5.9, 7.1, 8.0], "optB88-vdW": [-0.09, 0.82, 6.0, 7.2, 8.1], "RPBE": [-0.04, 0.85, 5.7, 7.0, 7.9], "bonds_at_the_saddle": "C–H 1.61 Å", "log10_prefactor": 14.4}, {"step": "Mo(CH3C(CH2)(CH3)N)((CH3)3CN)* → Mo((CH3)3CN)* + CH3C(CH2)(CH3)N*", "rev-vdW-DF2": [0.6, 1.22, 0.4, 2.6, 4.2], "r²SCAN+rVV10": [0.59, 1.28, -0.2, 2.1, 3.7], "optB88-vdW": [0.71, 1.26, 0.0, 2.3, 3.9], "RPBE": [0.78, 1.29, -0.3, 2.0, 3.6], "bonds_at_the_saddle": "Mo–N 3.15 Å", "log10_prefactor": 13.4}, {"step": "Mo((CH3)3CN)* → Mo(CH3C(CH2)(CH3)N)* + H*", "rev-vdW-DF2": [-0.09, 0.8, 5.7, 6.9, 7.8], "r²SCAN+rVV10": [-0.18, 0.87, 5.0, 6.3, 7.3], "optB88-vdW": [-0.02, 0.88, 4.9, 6.2, 7.2], "RPBE": [0.05, 0.91, 4.5, 6.0, 7.0], "bonds_at_the_saddle": "C–H 1.63 Å", "log10_prefactor": 14.0}, {"step": "Mo(CH3C(CH2)(CH3)N)* → Mo* + CH3C(CH2)(CH3)N*", "rev-vdW-DF2": [0.17, 0.8, 4.7, 6.2, 7.2], "r²SCAN+rVV10": [0.24, 0.92, 3.5, 5.2, 6.4], "optB88-vdW": [0.18, 0.75, 5.3, 6.7, 7.6], "RPBE": [0.41, 0.86, 4.2, 5.7, 6.8], "bonds_at_the_saddle": "Mo–N 2.99 Å", "log10_prefactor": 13.3}, {"step": "CH3C(CH2)(CH3)N* → CH3C(CH2)CH3* + N*", "times": "2", "rev-vdW-DF2": [-0.6, 0.42, 9.0, 9.8, 10.3], "r²SCAN+rVV10": [-0.61, 0.48, 8.4, 9.3, 9.9], "optB88-vdW": [-0.6, 0.4, 9.2, 10.0, 10.5], "RPBE": [-0.64, 0.36, 9.7, 10.4, 10.8], "bonds_at_the_saddle": "C–N 2.02 Å", "log10_prefactor": 13.5}, {"step": "CH3C(CH2)CH3* → CH3C(CH2)CH3(g)", "times": "2", "rev-vdW-DF2": [1.38, 1.38, 2.6, 5.2, 7.0], "r²SCAN+rVV10": [1.63, 1.63, -0.1, 3.0, 5.1], "optB88-vdW": [1.32, 1.32, 3.3, 5.7, 7.4], "RPBE": [0.14, 0.14, 13.0, 13.1, 13.1], "log10_prefactor": 17.3}, {"step": "N(CH3)2* → CH3NCH2* + H*", "rev-vdW-DF2": [-0.3, 0.61, 7.2, 8.2, 8.8], "r²SCAN+rVV10": [-0.33, 0.66, 6.7, 7.7, 8.5], "optB88-vdW": [-0.26, 0.68, 6.5, 7.6, 8.4], "RPBE": [-0.24, 0.64, 6.9, 7.9, 8.6], "bonds_at_the_saddle": "C–H 1.55 Å", "log10_prefactor": 13.6}, {"step": "CH3NCH2* → CH3NCH* + H*", "times": "2", "rev-vdW-DF2": [-0.12, 0.51, 9.1, 9.9, 10.4], "r²SCAN+rVV10": [-0.21, 0.52, 9.0, 9.8, 10.3], "optB88-vdW": [-0.04, 0.55, 8.7, 9.5, 10.1], "RPBE": [0.03, 0.49, 9.3, 10.1, 10.5], "bonds_at_the_saddle": "C–H 1.62 Å", "log10_prefactor": 14.3}, {"step": "CH3NCH* → CH3NC* + H*", "times": "2", "rev-vdW-DF2": [-0.39, 0.32, 10.4, 10.8, 11.1], "r²SCAN+rVV10": [-0.42, 0.34, 10.2, 10.7, 11.0], "optB88-vdW": [-0.38, 0.37, 9.9, 10.4, 10.8], "RPBE": [-0.42, 0.34, 10.2, 10.7, 11.0], "bonds_at_the_saddle": "C–H 1.44 Å", "log10_prefactor": 13.7}, {"step": "CH3NC* → CH2NC* + H*", "times": "2", "rev-vdW-DF2": [-0.07, 0.69, 6.4, 7.5, 8.2], "r²SCAN+rVV10": [-0.15, 0.68, 6.6, 7.6, 8.3], "optB88-vdW": [-0.03, 0.78, 5.5, 6.7, 7.6], "RPBE": [0.06, 0.85, 4.8, 6.1, 7.1], "bonds_at_the_saddle": "C–H 1.49 Å", "log10_prefactor": 13.6}, {"step": "CH2NC* → CHNC* + H*", "times": "2", "rev-vdW-DF2": [-0.32, 0.39, 10.1, 10.6, 10.9], "r²SCAN+rVV10": [-0.38, 0.38, 10.1, 10.6, 11.0], "optB88-vdW": [-0.3, 0.44, 9.6, 10.1, 10.6], "RPBE": [-0.4, 0.35, 10.5, 10.9, 11.2], "bonds_at_the_saddle": "C–H 1.51 Å", "log10_prefactor": 14.0}, {"step": "CHNC* → CN* + CH*", "times": "2", "rev-vdW-DF2": [-0.98, 0.66, 6.6, 7.7, 8.6], "r²SCAN+rVV10": [-1.08, 0.63, 6.9, 8.0, 8.8], "optB88-vdW": [-0.92, 0.7, 6.1, 7.3, 8.2], "RPBE": [-0.73, 0.83, 4.8, 6.2, 7.3], "bonds_at_the_saddle": "N–C 1.79 Å", "log10_prefactor": 13.5}, {"step": "CN* → C* + N*", "times": "2", "rev-vdW-DF2": [-0.18, 0.78, 5.0, 6.4, 7.4], "r²SCAN+rVV10": [-0.16, 0.86, 4.1, 5.7, 6.8], "optB88-vdW": [-0.2, 0.79, 5.0, 6.4, 7.4], "RPBE": [-0.17, 0.79, 4.9, 6.3, 7.3], "bonds_at_the_saddle": "C–N 1.98 Å", "log10_prefactor": 13.3}, {"step": "CH* → C* + H*", "times": "2", "rev-vdW-DF2": [0.03, 0.78, 6.3, 7.5, 8.4], "r²SCAN+rVV10": [-0.04, 0.78, 6.2, 7.5, 8.4], "optB88-vdW": [0.02, 0.84, 5.6, 7.0, 7.9], "RPBE": [0.0, 0.78, 6.3, 7.5, 8.4], "bonds_at_the_saddle": "C–H 1.49 Å", "log10_prefactor": 14.4}, {"step": "2 H* → H2*", "times": "7", "rev-vdW-DF2": [0.9, 1.0, 2.9, 4.7, 6.0], "r²SCAN+rVV10": [1.05, 1.12, 1.6, 3.7, 5.1], "optB88-vdW": [0.91, 1.03, 2.6, 4.5, 5.8], "RPBE": [0.9, 1.0, 2.9, 4.7, 6.0], "bonds_at_the_saddle": "H–H 1.21 Å", "log10_prefactor": 13.5}, {"step": "H2* → H2(g)", "times": "7", "rev-vdW-DF2": [0.22, 0.22, 12.4, 12.7, 12.9], "r²SCAN+rVV10": [0.3, 0.3, 11.6, 12.0, 12.3], "optB88-vdW": [0.19, 0.19, 12.8, 13.0, 13.1], "RPBE": [0.03, 0.03, 13.0, 13.1, 13.1], "log10_prefactor": 14.7}, {"step": "2 N* → N2*", "times": "2", "rev-vdW-DF2": [1.75, 1.91, -6.9, -3.4, -0.9], "r²SCAN+rVV10": [1.78, 1.98, -7.8, -4.1, -1.5], "optB88-vdW": [1.78, 1.94, -7.2, -3.7, -1.1], "RPBE": [1.71, 1.89, -6.8, -3.3, -0.8], "bonds_at_the_saddle": "N–N 1.68 Å", "log10_prefactor": 13.3}, {"step": "N2* → N2(g)", "times": "2", "rev-vdW-DF2": [1.41, 1.41, 1.6, 4.1, 5.9], "r²SCAN+rVV10": [1.54, 1.54, 0.1, 2.9, 4.9], "optB88-vdW": [1.26, 1.26, 3.2, 5.4, 7.0], "RPBE": [0.43, 0.43, 12.0, 12.7, 13.1], "log10_prefactor": 16.5}, {"step": "Mo* → Mo(s)", "reaction_energy_eV": {"rev-vdW-DF2": -0.21, "r²SCAN+rVV10": -0.24, "optB88-vdW": -0.19, "RPBE": -0.17}}, {"step": "CCO* → C2* + O*", "times": "2", "rev-vdW-DF2": [-1.1, 0.66, 6.5, 7.6, 8.5], "r²SCAN+rVV10": [-1.18, 0.64, 6.6, 7.8, 8.6], "optB88-vdW": [-1.12, 0.63, 6.7, 7.9, 8.7], "RPBE": [-0.87, 0.75, 5.5, 6.8, 7.8], "bonds_at_the_saddle": "C–O 1.70 Å", "log10_prefactor": 13.4}, {"step": "C* + O* → CO*", "times": "2", "rev-vdW-DF2": [0.9, 1.55, -2.9, -0.1, 1.9], "r²SCAN+rVV10": [0.99, 1.65, -4.0, -1.0, 1.2], "optB88-vdW": [0.9, 1.55, -3.0, -0.1, 1.9], "RPBE": [0.62, 1.44, -1.8, 0.8, 2.7], "bonds_at_the_saddle": "C–O 1.76 Å", "log10_prefactor": 13.5}, {"step": "CO* + C* → CCO*", "times": "2", "rev-vdW-DF2": [-0.58, 0.14, 10.9, 11.2, 11.4], "r²SCAN+rVV10": [-0.63, 0.12, 11.2, 11.4, 11.6], "optB88-vdW": [-0.54, 0.15, 10.9, 11.2, 11.4], "RPBE": [-0.52, 0.14, 11.0, 11.3, 11.5], "bonds_at_the_saddle": "C–C 2.15 Å", "log10_prefactor": 12.5}]}, {"dose": "O3", "sum": "8/3 O3(g) + 2 C2* → 4 CO2(g)", "steps": [{"step": "O3(g) → 3 O*", "times": "8/3", "note": "No minimum was found for O3*, whose pieces stand for it.", "rev-vdW-DF2": [-12.58, 0.0, 5.1, 5.0, 5.0], "r²SCAN+rVV10": [-13.39, 0.0, 5.1, 5.0, 5.0], "optB88-vdW": [-12.69, 0.0, 5.1, 5.0, 5.0], "RPBE": [-11.01, 0.0, 5.1, 5.0, 5.0]}, {"step": "C2* + O* → CCO*", "times": "2", "rev-vdW-DF2": [1.1, 1.76, -5.7, -2.5, -0.2], "r²SCAN+rVV10": [1.18, 1.82, -6.4, -3.0, -0.7], "optB88-vdW": [1.12, 1.76, -5.7, -2.5, -0.2], "RPBE": [0.87, 1.62, -4.3, -1.2, 0.9], "bonds_at_the_saddle": "C–O 1.70 Å", "log10_prefactor": 13.0}, {"step": "CCO* → CO* + C*", "times": "2", "rev-vdW-DF2": [0.58, 0.72, 5.8, 7.1, 8.0], "r²SCAN+rVV10": [0.63, 0.75, 5.5, 6.9, 7.8], "optB88-vdW": [0.54, 0.69, 6.2, 7.4, 8.3], "RPBE": [0.52, 0.65, 6.6, 7.7, 8.6], "bonds_at_the_saddle": "C–C 2.15 Å", "log10_prefactor": 13.5}, {"step": "C* + O* → CO*", "times": "2", "values": "as above"}, {"step": "CO* + O* → CO2*", "times": "4", "rev-vdW-DF2": [0.59, 1.16, 0.4, 2.6, 4.1], "r²SCAN+rVV10": [0.58, 1.12, 0.9, 2.9, 4.4], "optB88-vdW": [0.52, 1.18, 0.2, 2.4, 4.0], "RPBE": [0.25, 1.17, 0.3, 2.5, 4.0], "bonds_at_the_saddle": "O–C 1.57 Å", "log10_prefactor": 12.8}, {"step": "CO2* → CO2(g)", "times": "4", "rev-vdW-DF2": [2.0, 2.0, -4.9, -1.3, 1.3], "r²SCAN+rVV10": [2.23, 2.23, -7.4, -3.3, -0.4], "optB88-vdW": [2.03, 2.03, -5.2, -1.5, 1.1], "RPBE": [1.29, 1.29, 2.6, 5.0, 6.6], "log10_prefactor": 16.4}]}]}, "competing_reactions": {"fastest_steps_of_each_reactant_and_ligand": {"Mo((CH3)3CN)2(N(CH3)2)2*": [{"step": "Mo((CH3)3CN)2(N(CH3)2)2* + H* → Mo((CH3)3CN)2(N(CH3)2)* + HN(CH3)2*", "note": "Its top isn't a converged saddle, but is held where a learned potential's was.", "rev-vdW-DF2": [-1.17, 0.0, 13.0, 13.1, 13.1], "r²SCAN+rVV10": [-1.02, 0.0, 13.0, 13.1, 13.1], "optB88-vdW": [-1.26, 0.08, 12.5, 12.6, 12.6], "RPBE": [-2.31, 0.0, 13.0, 13.1, 13.1], "log10_prefactor": 13.1}, {"step": "Mo((CH3)3CN)2(N(CH3)2)2* → Mo((CH3)3CN)2(CH3NCH2)(N(CH3)2)* + H*", "values": "as above"}, {"step": "Mo((CH3)3CN)2(N(CH3)2)2* → Mo((CH3)3CN)(N(CH3)2)2* + (CH3)3CN*", "rev-vdW-DF2": [-1.7, 0.15, 10.8, 11.2, 11.5], "r²SCAN+rVV10": [-1.6, 0.2, 10.3, 10.8, 11.1], "optB88-vdW": [-1.74, 0.09, 11.5, 11.8, 11.9], "RPBE": [-2.6, 0.02, 12.3, 12.4, 12.5], "bonds_at_the_saddle": "Mo–N 2.60 Å", "log10_prefactor": 12.5}, {"step": "Mo((CH3)3CN)2(N(CH3)2)2* → Mo((CH3)3CN)2(N(CH3)2)2(g)", "rev-vdW-DF2": [4.77, 4.77, -26.9, -17.9, -11.7], "r²SCAN+rVV10": [5.59, 5.59, -35.5, -25.1, -17.8], "optB88-vdW": [4.68, 4.68, -25.9, -17.2, -11.1], "RPBE": [0.34, 0.34, 13.0, 13.1, 13.1], "log10_prefactor": 24.0}], "(CH3)3CN*": [{"step": "(CH3)3CN* → CH3C(CH2)(CH3)N* + H*", "rev-vdW-DF2": [-0.18, 0.64, 7.3, 8.2, 8.8], "r²SCAN+rVV10": [-0.28, 0.65, 7.2, 8.1, 8.7], "optB88-vdW": [-0.11, 0.73, 6.3, 7.4, 8.1], "RPBE": [-0.01, 0.81, 5.5, 6.7, 7.6], "bonds_at_the_saddle": "C–H 1.54 Å", "log10_prefactor": 13.8}, {"step": "(CH3)3CN* + O* → CH3C(CH2)(CH3)N* + OH*", "rev-vdW-DF2": [0.44, 1.02, 3.0, 4.6, 5.8], "r²SCAN+rVV10": [0.36, 1.04, 2.8, 4.5, 5.7], "optB88-vdW": [0.49, 1.07, 2.4, 4.2, 5.4], "RPBE": [0.39, 1.02, 3.1, 4.7, 5.8], "bonds_at_the_saddle": "C–H 1.48 Å, H–O 1.25 Å", "log10_prefactor": 13.6}], "N(CH3)2*": [{"step": "N(CH3)2* → CH3NCH2* + H*", "values": "as above"}]}, "the_precursor_alone": {"about": "One dose and purge of the precursor on the clean face at 400 °C, in rev-vdW-DF2's simulation.", "gases_given_off_less_taken_up_per_nm2": {"H2(g)": 19, "N2(g)": 5.0, "CH3C(CH2)CH3(g)": 4.9, "Mo((CH3)3CN)2(N(CH3)2)2(g)": -2.6, "CH3NCH2(g)": 0.34, "HN(CH3)2(g)": 0.081}, "left_on_each_nm2": {"C2*": 5.6, "Mo*": 0.97, "N*": 0.21, "C*": 0.059}, "one_of_its_routes": "Mo((CH3)3CN)2(N(CH3)2)2(g) → Mo(s) + 2 CH3C(CH2)CH3(g) + 7 H2(g) + 2 N2(g) + 2 C2*", "steps": [{"step": "Mo((CH3)3CN)2(N(CH3)2)2(g) → Mo((CH3)3CN)2(N(CH3)2)2*", "values": "as above"}, {"step": "Mo((CH3)3CN)2(N(CH3)2)2* → Mo((CH3)3CN)2(CH3NCH2)(N(CH3)2)* + H*", "values": "as above"}, {"step": "Mo((CH3)3CN)2(CH3NCH2)(N(CH3)2)* → Mo((CH3)3CN)2(N(CH3)2)* + CH3NCH2*", "values": "as above"}, {"step": "Mo((CH3)3CN)2(N(CH3)2)* → Mo((CH3)3CN)2* + N(CH3)2*", "values": "as above"}, {"step": "Mo((CH3)3CN)2* → Mo(CH3C(CH2)(CH3)N)((CH3)3CN)* + H*", "values": "as above"}, {"step": "Mo(CH3C(CH2)(CH3)N)((CH3)3CN)* → Mo((CH3)3CN)* + CH3C(CH2)(CH3)N*", "values": "as above"}, {"step": "Mo((CH3)3CN)* → Mo(CH3C(CH2)(CH3)N)* + H*", "values": "as above"}, {"step": "Mo(CH3C(CH2)(CH3)N)* → Mo* + CH3C(CH2)(CH3)N*", "values": "as above"}, {"step": "CH3C(CH2)(CH3)N* → CH3C(CH2)CH3* + N*", "times": "2", "values": "as above"}, {"step": "CH3C(CH2)CH3* → CH3C(CH2)CH3(g)", "times": "2", "values": "as above"}, {"step": "N(CH3)2* → CH3NCH2* + H*", "values": "as above"}, {"step": "CH3NCH2* → CH3NCH* + H*", "times": "2", "values": "as above"}, {"step": "CH3NCH* → CH3NC* + H*", "times": "2", "values": "as above"}, {"step": "CH3NC* → CH2NC* + H*", "times": "2", "values": "as above"}, {"step": "CH2NC* → CHNC* + H*", "times": "2", "values": "as above"}, {"step": "CHNC* → CN* + CH*", "times": "2", "values": "as above"}, {"step": "CN* → C* + N*", "times": "2", "values": "as above"}, {"step": "CH* → C* + H*", "times": "2", "values": "as above"}, {"step": "2 C* → C2*", "times": "2", "rev-vdW-DF2": [-0.78, 1.27, -0.8, 1.6, 3.3], "r²SCAN+rVV10": [-0.82, 1.28, -0.8, 1.6, 3.2], "optB88-vdW": [-0.76, 1.18, 0.2, 2.4, 4.0], "RPBE": [-0.76, 1.16, 0.5, 2.6, 4.2], "bonds_at_the_saddle": "C–C 3.21 Å", "log10_prefactor": 12.8}, {"step": "2 H* → H2*", "times": "7", "values": "as above"}, {"step": "H2* → H2(g)", "times": "7", "values": "as above"}, {"step": "2 N* → N2*", "times": "2", "values": "as above"}, {"step": "N2* → N2(g)", "times": "2", "values": "as above"}, {"step": "Mo* → Mo(s)", "values": "as above"}]}, "by_thermodynamics": {"about": "Each reactant's most favourable overall reaction by itself or with the film, whatever its rate, among the calculated solids and this network's gases, by rev-vdW-DF2's free energy at 300 °C.", "Mo((CH3)3CN)2(N(CH3)2)2": {"reaction": "31 Mo(s) + Mo((CH3)3CN)2(N(CH3)2)2(g) → 12 Mo2C(s) + 4 Mo2N(s) + 15 H2(g)", "electronic energy, and free energy at 200, 300 and 400 °C with each gas at 1 bar, in eV": {"rev-vdW-DF2": [-6.05, -17.39, -19.0, -20.66], "r²SCAN+rVV10": [-3.87, -15.22, -16.82, -18.49], "optB88-vdW": [-5.37, -16.71, -18.32, -19.98], "RPBE": [-0.88, -12.23, -13.83, -15.5]}, "agreement": "The functionals agree on the sign at 300 °C, where they differ by up to 5.17 eV, or 30% of its mean size."}, "O3": {"reaction": "3/2 Mo(s) + O3(g) → 3/2 MoO2(s)", "electronic energy, and free energy at 200, 300 and 400 °C with each gas at 1 bar, in eV": {"rev-vdW-DF2": [-10.72, -9.65, -9.43, -9.23], "r²SCAN+rVV10": [-11.53, -10.45, -10.24, -10.03], "optB88-vdW": [-11.21, -10.13, -9.92, -9.71], "RPBE": [-9.26, -8.18, -7.97, -7.76]}, "agreement": "The functionals agree on the sign at 300 °C, where they differ by up to 2.27 eV, or 24% of its mean size."}}, "decomposition_in_the_gas": {"method": "Single points in Gaussian bases in our DFT code, on PBE0-D3(BJ) structures, for the single steps that a search with the learned potential OrbMol-v2 found likeliest. Saddles have transition-state theory's rates, and bonds that break without one a ceiling, from rejoining at every collision. The rates are for 10 Pa of the vapour in 100 Pa of N2, and are forward ones alone, so less is lost where the products rejoin. Surfaces, chains and routes of several steps aren't counted, and can be far faster. Against 5 measured rates of silanes' and aluminium alkyls' eliminations at high pressure, the rates were off by a mean factor of 18.1 in ωB97M-V, 19.8 in PBE0-D3(BJ) and 86.0 in r²SCAN-D4. As free-energy barriers, in ωB97M-V, 8 differences between them of over 0.2 eV (0.68 on average) were 29% off, and 100% had the right sign. So ωB97M-V missed our pass mark (tenfold, with differences under 50% off and 85% right in sign). No transition metal's rate was checked, nor the slowing at low pressure. These rates aren't in the simulation.", "Mo((CH3)3CN)2(N(CH3)2)2": {"fastest_at_400_°C": "Mo((CH3)3CN)2(N(CH3)2)2 → Mo(CH3C(CH3)N)((CH3)3CN)(N(CH3)2)2 + CH3", "log10 of a ceiling on the calculated channels' forward rate per second at 200, 300 and 400 °C": {"ωB97M-V": [-6.4, -2.9, 0.1], "PBE0-D3(BJ)": [-5.2, -2.0, 0.5], "r²SCAN-D4": [-5.2, -1.6, 1.5], "ωB97M(2)": [-6.3, -3.0, -0.6]}}, "O3": {"fastest_at_400_°C": "O3 → O2 + O", "log10 of a ceiling on the calculated channels' forward rate per second at 200, 300 and 400 °C": {"ωB97M-V": [0.5, 1.8, 2.7], "PBE0-D3(BJ)": [0.5, 1.8, 2.7], "r²SCAN-D4": [-1.4, 0.2, 1.4], "ωB97M(2)": [0.3, 1.6, 2.5], "CCSD(T)": [-1.6, 0.1, 1.3]}}}}, "simulated_growth": {"about": "Simulated every 25 °C. Growth is the metal's atoms a nm² in the last cycle, and counts from 0.15. It's unlimited, as in chemical vapour deposition, if it's over 30 or if a dose of the precursor by itself still deposits over a quarter as much after 200 to 1,900 s of it, on the shared steps, which lack any traps or routes that this cycle's add. That deposit may then still be changing, by tenfold or more. What one reactant deposits otherwise is named at about that share, and etching is a net loss of the metal. Such rates assume an endless supply of gas. Self-limited growth needn't be saturated, since the cycle may clear the residues that stop a reactant by itself. A window is where growth is self-limited, the metal's share of the deposit is within 9 at.% of the film's, the precursor doesn't go on depositing with its residues, and no foreign solid is named. One is named only if it's favoured at the end of every dose (in unlimited growth, of the precursor's), among the elements and the incomplete set of compounds, nearly all binary, that were calculated. The face also has to hold over one atom a nm² of each of its foreign elements, even if only in whole ligands, so a solid may be favoured within a window too. Of several, the one that gains most for each of its atoms is named, though another may be more stable. All four functionals put every checked deposition from a halide, a carbonyl or RuO4 too far uphill, by about half of its enthalpy's mean size, so a lack of growth, or etching, may be false even where they agree.", "doubt": "With O2 or O3 alone, all 12 checked published processes of Co, Cu, Ni and W gave oxides, which can't grow in these cycles, so the growth of metallic Mo is probably false. The precursor's carbon has no sink in the model's main runs, so any that stays shuts the face, and limits the growth by assumption. A lack of deposition by the precursor alone, or a window's upper end, is therefore no sign that it's stable. In the other limit, if its carbon can also become graphite with no barrier, which may be too easy, the precursor alone first goes on depositing at 225 °C in rev-vdW-DF2. Only bare C atoms and chains become graphite, so any other fragments can jam the face, and delay that by over 100 K. MoO3 leaves as fast as its vapour pressure in the model allows at 625 to 650 °C in rev-vdW-DF2; 350 °C in RPBE. That rate is an upper bound, and the pressure can be several powers of ten off, so any etching, onset or end of growth there is unsure. Up to 400 °C the film is etched as MoO3 in only some functionals (350 °C in RPBE), so that may be their error. At 350 °C that gas's vapour pressure is about 1e-16 Pa in rev-vdW-DF2, 1e-20 Pa in r²SCAN+rVV10, 1e-17 Pa in optB88-vdW and 1e-5 Pa in RPBE. Near or below the simulated amounts of O*, DFT's layers rebuild the face or react, so their saturation is unsure, and a real face may go on reacting.", "rev-vdW-DF2": {"outcomes": {"50 to 400 °C": "no growth of Mo, with solid MoO2 favoured", "425 to 650 °C": "self-limited growth"}, "°C": [100, 150, 200, 250, 300, 350, 400], "Mo in a cycle": [0, 0, 0, 0, 0, 0, 0], "Mo from the precursor alone, with no sink for its carbon": [0, 0.0072, 0, 0.026, 0, 0, 0], "Mo from the precursor alone, if its residues can form solids, and its carbon graphite, with no barrier": [0.0074, 0.011, 0.027, 0.59, 18, 35], "C left in broken ligands by its first dose": [7.8, 7.4, 5.5, 5.7, 6.4, 9.6], "at_400_°C_where_the_cycles_give_no_growth": {"left_on_each_nm2": {"O*": 10, "MoO3*": 3.5, "MoO2*": 1.4}}}, "r²SCAN+rVV10": {"outcomes": {"50 to 450 °C": "no growth of Mo, with solid MoO2 favoured", "475 to 650 °C": "self-limited growth"}, "°C": [100, 150, 200, 250, 300, 350, 400], "Mo in a cycle": [0, 0, 0, 0, 0, 0, 0], "Mo from the precursor alone, with no sink for its carbon": [0, 0.024, 0, 0.0097, 0.0096, 0, 0], "Mo from the precursor alone, if its residues can form solids, and its carbon graphite, with no barrier": [0, 0.021, 0.0061, 0.26, 2.3, 14, 58], "C left in broken ligands by its first dose": [7.9, 7.5, 4.6, 6.4, 6.5, 8.3], "at_400_°C_where_the_cycles_give_no_growth": {"left_on_each_nm2": {"O*": 8.8, "MoO2*": 3.7, "MoO3*": 2.5}}}, "optB88-vdW": {"outcomes": {"50 to 400 °C": "no growth of Mo, with solid MoO2 favoured", "425 to 650 °C": "self-limited growth"}, "°C": [100, 150, 200, 250, 300, 350, 400], "Mo in a cycle": [0, 0, 0, 0, 0, 0, 0], "Mo from the precursor alone, with no sink for its carbon": [0, 0.025, 0, 0.029, 0.012, 0, 0], "Mo from the precursor alone, if its residues can form solids, and its carbon graphite, with no barrier": [0, 0.023, 0.012, 0.24, 1.6, 9.3, 45], "C left in broken ligands by its first dose": [7.7, 7.3, 4.6, 5.6, 6.2, 8.5]}, "RPBE": {"outcomes": {"50 to 325 °C": "no growth of Mo, with solid Mo4O11 favoured", "350 °C": "etching, with solid Mo4O11 favoured", "375 to 500 °C": "no growth of Mo, with solid Mo4O11 favoured", "525 to 650 °C": "etching"}, "°C": [100, 150, 200, 250, 300, 350, 400], "Mo in a cycle": [0, 0, 0, 0, 0, -3.3, 0], "Mo from the precursor alone, with no sink for its carbon": [0, 0, 0, 0, 0, 0, 0], "Mo from the precursor alone, if its residues can form solids, and its carbon graphite, with no barrier": [0, 0, 0, 0, 0, 0, 0], "C left in broken ligands by its first dose": [0.16, 0.043, 0.011, 0, 0, 0, 0], "at_400_°C_where_the_cycles_give_no_growth": {"left_on_each_nm2": {"O*": 24, "Mo*": 1.9}}}, "rev-vdW-DF2, if every adsorbate crowds every other": {"50 °C": "no growth of Mo, with solid C favoured", "75 °C": "no growth of Mo, with solid MoO2 favoured", "100 to 200 °C": "no growth of Mo, with solid C favoured", "225 to 250 °C": "no growth of Mo, with solid C favoured; the precursor by itself deposits more if its residues can form MoN", "275 °C": "no growth of Mo, with solid C favoured; the precursor by itself deposits more if its residues can form Mo2C", "300 to 400 °C": "no growth of Mo, with solid C favoured", "425 to 450 °C": "no growth of Mo, with solid C favoured; the precursor by itself deposits more if its residues can form MoC", "475 to 550 °C": "no growth of Mo, with solid MoO2 favoured; the precursor by itself deposits more if its residues can form MoC", "575 to 600 °C": "self-limited growth, with solid Mo2C favoured", "625 °C": "no growth of Mo, with solid MoO2 favoured; the precursor by itself deposits more if its residues can form MoC", "650 °C": "etching, with solid MoO2 favoured; the precursor by itself deposits more if its residues can form MoC"}}, "one_simulated_cycle": {"about": "Cycle 5 of rev-vdW-DF2's simulation at 425 °C, on each nm². Only the largest amounts are given.", "doses": [{"dose": "Mo((CH3)3CN)2(N(CH3)2)2", "gases_given_off_less_taken_up": {"H2(g)": 32, "N2(g)": 8.8, "CH3C(CH2)CH3(g)": 8.8, "CO2(g)": 5.3, "Mo((CH3)3CN)2(N(CH3)2)2(g)": -4.6, "CO(g)": 2.6, "CH3NCH2(g)": 0.71}, "left_after_its_purge": {"C2*": 5.3, "MoO2*": 2.9, "O*": 1.6, "Mo*": 1.1, "MoO3*": 1.0, "N*": 0.45}}, {"dose": "O3", "gases_given_off_less_taken_up": {"O2(g)": 22000000, "O3(g)": -14000000, "CO2(g)": 11}, "left_after_its_purge": {"O*": 13, "MoO3*": 2.9, "Mo*": 1.1, "MoO2*": 1.0, "N*": 0.45}}]}, "simulated_window_up_to_400_°C": {"rev-vdW-DF2": "none", "r²SCAN+rVV10": "none", "optB88-vdW": "none", "RPBE": "none", "agreement": "No functional has one.", "rev-vdW-DF2, if every adsorbate crowds every other": "none", "solids_within_a_cycle": "At 425 °C rev-vdW-DF2 favours solid MoC after Mo((CH3)3CN)2(N(CH3)2)2, by 0.26 eV an atom; and MoO2 after O3, by 1.50 eV an atom. The model keeps such atoms on top, for another dose to remove, so a real film may be less pure, or that solid."}}